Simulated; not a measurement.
{"formula": "Co2MnSn", "space_group": "Fm-3m", "property": "relaxed structure and ground state", "method": {"name": "optB86b-vdW", "program": "VASP 6.6.1", "in_general": "The crystal is relaxed with density functional theory in VASP, a plane-wave PAW code, using optB86b-vdW, a nonlocal van der Waals functional, with spin. DFT starts from a learned potential's guess (PET-MAD or PET-OMat) where that lies near the starting structure, and from the starting structure too where the guess goes far. A few collinear magnetic orders are tried wherever a moment survives, and the relaxation keeps the starting symmetry unless such an order lowers it. All this is at 0 K, for perfectly ordered crystals, without zero-point energy, spin–orbit coupling or a Hubbard U. VASP gives the energies, forces and stresses, and our own optimiser moves the atoms and the cell, with the stress corrected for the finite cutoff.", "caveats": ["This functional's exchange is a GGA's, which makes a magnetic insulator's gap far too narrow, or closes it. In our test rev-vdW-DF2 gave NiCl₂ 1.0 eV, where HSE06 gave 4.2."]}, "notes": ["This functional's exchange is a GGA's, which makes a magnetic insulator's gap far too narrow, or closes it. In our test rev-vdW-DF2 gave NiCl₂ 1.0 eV, where HSE06 gave 4.2."], "values": {"volume_Å3_per_atom": 13.1, "density_g_per_cm3": 9.24, "formation_energy_eV_per_atom": -0.099, "band_gap_eV": 0.0, "magnetic_order": "ferromagnetic", "net_spin_moment_μB_per_formula_unit": 5.03, "largest_atomic_spin_moment_μB": 3.13}, "structure": {"cell": {"a": 5.94}, "sites": [["Co", "8c", 0.25, 0.25, 0.25], ["Mn", "4a", 0, 0, 0], ["Sn", "4b", 0.5, 0.5, 0.5]], "relaxed_in": "optB86b-vdW", "starting_structure": "a measured one from the Crystallography Open Database", "before_relaxation": {"space_group": "Fm-3m", "cell": {"a": 6.01}, "sites": [["Co", "8c", 0.25, 0.25, 0.25], ["Mn", "4a", 0, 0, 0], ["Sn", "4b", 0.5, 0.5, 0.5]]}}, "measured": ["Measured at an unlisted temperature: a = 6.010 Å (Monatshefte für Chemie 107, 977, 1976; COD 1525316). The relaxed volume is 3.5% smaller."], "notes_on_the_results": {"notes": ["Relaxed Co₂MnSn: space group Fm-3m, 4 atoms in the primitive cell, 13.10 Å³ per atom, 9.24 g/cm³", "Neighbours: Co has 4 Sn at 2.57 Å, 4 Mn at 2.57 Å and 6 Co at 2.97 Å. Mn has 8 Co at 2.57 Å and 6 Sn at 2.97 Å. Sn has 8 Co at 2.57 Å and 6 Mn at 2.97 Å.", "Formation energy: −0.099 eV per atom, from ferromagnetic hcp Co (space group P6_3/mmc), antiferromagnetic γ-Mn (space group I4/mmm, not its usual form) and white Sn (space group I4_1/amd; optB86b-vdW puts this form 23 meV per atom lower than grey Sn).", "Magnetism: ferromagnetic, with a net moment of 5.03 μB per formula unit (μ₀M = 1.119 T). The moments within atomic spheres, whose radii are about 0.4 of each atom's shortest bond and so grow with it, are Co 0.99, Mn 3.13, Sn −0.04 μB.", "This is the lowest state found from eight collinear starts. On the structure relaxed from parallel spins, rougher runs with fewer k-points give the states these energies in meV per Co or Mn atom, by the share of Mn–Mn pairs that are opposed: parallel, 0; half at 4.20 Å and 2/3 at 5.94 Å, +103; half at 4.20 Å and all at 5.94 Å, +118; 2/3 at 4.20 Å and none at 5.94 Å, +123. With each relaxed and with the full k-points, the best other state of this shape lies 119 meV per Co or Mn atom higher. One opposed order ends in a cell of another shape, which differs from this one by a strain of up to 9%, and lies 100 meV per Co or Mn atom above this state. That isn't a coupling of the spins, and isn't counted as one. An order that turns over less often, as with two layers up and two down, or unevenly, as with one spin in four, lies closer to parallel spins, at +103 meV per Co or Mn atom in the rougher runs, but isn't counted as the best other state. The list leaves out further states, from +138 up.", "Band gap (optB86b-vdW): none, so it is a metal. The density of states at the Fermi level, averaged over about 0.1 eV, is 0.33 per eV per atom. Its spin polarisation is 79%, in favour of the majority spin. It isn't a half-metal: the minority spin has a gap of 0.32 eV, but the Fermi level lies 0.17 eV below it."]}, "run_times": {"this_calculation": ["VASP, optB86b-vdW single point, 12 runs (spin-polarised): from 12 s (4 atoms, 5×5×5 k-mesh, light settings) to 6.1 min (8 atoms, 500 k-points) on 16 vCPUs, summing to 24 min.", "VASP, optB86b-vdW single point (16 atoms, 108 k-points, spin-polarised, light settings): 3.5 min on 32 vCPUs (Intel Xeon).", "The learned potential PET-OMat, finite-difference Hessian to precondition DFT's relaxation, 7 runs: from 11 s (4 atoms) to 13 s (8 atoms) on 4 vCPUs (AMD EPYC), summing to 84 s.", "VASP, optB86b-vdW relaxation, 7 runs (spin-polarised): from 2.0 min (4 atoms, 7×7×7 k-mesh, 3 steps) to 27 min (8 atoms, 245 k-points, 7 steps) on 16 vCPUs, summing to 71 min.", "VASP, optB86b-vdW single point with band energies (4 atoms, 13×13×13 k-mesh, bands at 89 k-points, spin-polarised): 97 s on 16 vCPUs (Intel Xeon).", "Together these used 28 vCPU-hours."]}}